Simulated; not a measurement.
{"material": "amorphous W₃₃Ni₂₅P₂₅B₁₇", "nominal_atomic_percent": {"B": 17.0, "Ni": 25.0, "P": 25.0, "W": 33.0}, "how_its_cells_were_made": "The learned potential PET-MAD-S 1.6 cooled 6 melts of about 100 atoms (starting temperature 4100 to 4500 K) at 110 to 120 K/ps, with its pressure corrected to DFT's, to 45% of their starting temperature, and then to 300 K in a few ps. VASP, in r²SCAN at one k-point, without spin, then relaxed each glass's atoms and volume at 0 K. So fast a quench leaves more disorder than a real glass has, and the composition may really crystallise or unmix.", "cell": "Number 3 of 5. One cell's values scatter about the glass's.", "atoms_in_the_cell": {"B": 17, "Ni": 25, "P": 25, "W": 33}, "structure": {"method": "A learned potential's quench, relaxed in r²SCAN by VASP.", "cubic_cell_side_angstrom": 10.818, "positions_angstrom": {"B": [[3.94, 5.67, 4.34], [9.87, 3.31, 9.05], [8.37, 2.43, 6.45], [6.95, 5.97, 4.82], [7.97, 4.72, 3.75], [3.51, 9.34, 7.48], [3.82, 10.7, 8.49], [9.29, 3.61, 7.41], [7.63, 5.12, 1.98], [3.38, 4.18, 3.86], [0.59, 5.48, 4.45], [4.26, 2.22, 10.52], [3.62, 6.78, 5.53], [9.28, 5.34, 7.08], [2.83, 0.24, 7.05], [7.61, 4.38, 0.42], [5.75, 4.66, 8.66]], "Ni": [[10.71, 9.22, 1.74], [9.05, 9.69, 3.47], [2.7, 0.18, 5.06], [2.64, 8.48, 5.18], [5.73, 5.67, 10.51], [3.45, 1.89, 8.64], [0.74, 4.38, 9.63], [5.42, 6.68, 8.36], [2.79, 0.39, 10.39], [0.31, 10.11, 9.61], [0.01, 7.83, 10.61], [7.37, 8.03, 4.4], [7.66, 4.28, 6.09], [1.35, 9.58, 7.13], [10.75, 4.22, 6.06], [1.21, 4.13, 1.19], [1.85, 2.0, 6.5], [6.07, 3.16, 10.27], [9.95, 6.34, 8.83], [5.37, 1.24, 1.01], [6.39, 6.79, 1.92], [8.69, 2.74, 10.63], [9.22, 3.15, 4.43], [8.79, 0.31, 9.66], [3.96, 9.02, 9.54]], "P": [[6.53, 9.27, 8.13], [7.13, 0.02, 0.69], [0.76, 9.6, 5.04], [5.66, 2.1, 2.9], [8.76, 1.02, 3.58], [9.04, 9.16, 0.16], [0.83, 8.1, 8.68], [7.49, 6.99, 9.26], [1.45, 0.74, 8.39], [1.18, 5.19, 7.8], [2.5, 3.24, 10.45], [4.3, 10.06, 0.77], [7.54, 2.01, 9.0], [2.67, 1.33, 3.07], [7.35, 10.18, 4.95], [9.02, 7.54, 2.81], [1.05, 0.06, 0.95], [4.62, 5.39, 1.57], [3.59, 3.18, 6.92], [4.4, 9.74, 4.4], [1.59, 7.73, 1.38], [3.7, 6.82, 9.81], [10.81, 1.89, 5.34], [10.4, 2.8, 1.78], [10.72, 5.71, 0.26]], "W": [[0.53, 7.62, 3.68], [9.03, 8.84, 8.42], [5.67, 0.52, 9.39], [6.44, 8.71, 10.6], [9.93, 5.06, 2.64], [7.81, 0.36, 7.2], [3.68, 3.2, 1.88], [9.21, 6.2, 4.9], [5.25, 5.25, 6.24], [1.26, 3.31, 3.69], [0.4, 7.02, 6.45], [5.18, 8.25, 6.25], [5.77, 4.52, 3.59], [7.65, 6.93, 6.87], [2.45, 4.91, 5.78], [6.88, 1.78, 4.97], [4.8, 7.47, 3.69], [5.04, 0.09, 6.57], [2.91, 7.23, 7.57], [4.14, 2.41, 4.81], [8.51, 6.53, 0.55], [9.4, 9.09, 5.91], [2.63, 9.64, 2.66], [0.33, 1.87, 10.29], [9.4, 0.66, 1.3], [0.4, 0.49, 3.44], [5.89, 2.81, 7.44], [7.92, 4.64, 8.93], [2.21, 5.82, 2.8], [3.55, 4.7, 8.72], [4.09, 7.71, 1.1], [10.11, 1.59, 7.66], [7.86, 2.95, 2.24]]}}, "density": {"method": "The volume that VASP's r²SCAN gave after the learned potential's quench.", "known_error": "Against 31 measured amorphous metals it was 3% high on average, and its root-mean-square error in a change was 9%.", "g_per_cm3": 11.1}, "resistivity": {"method": "Calculated by the Kubo–Greenwood formula, in r²SCAN without spin, by our plane-wave PAW DFT code, at 500 eV on a shifted 3×3×3 mesh. The formula's delta function is broadened to a half-width of 0.1 eV at 1/e of its height. The conductivity is averaged over the axes. The structure is VASP's relaxed one, with no thermal motion, so the temperature enters only by the Fermi function. Spin–orbit coupling, localisation beyond the cell, and a real sample's impurities, voids and surfaces are left out.", "known_error": "It narrowly missed our bar on 93 measured amorphous metals with under 40% of Mn, Fe and Co. It was about 10% low on average, and the root-mean-square error of the logarithm was 26% (32% among films), against 53% for one constant. By a split made afterwards, the 71 that are based on transition metals give 21% against 28%, with 83% of clearly different pairs in the right order, where our bar is 85%. All ten that measure over 300 µΩ cm came out at 0.4 to 0.7 of that. Only one of the 93 held nitrogen, and none was a boride or phosphide of an early transition metal.", "cautions": ["Some of these results are doubtful; see the notes after them."], "at_300_k_microohm_cm": 244.0, "at_other_broadenings_microohm_cm": {"0.05 eV": 276.0, "0.2 eV": 228.0, "0.4 eV": 207.0}, "notes_on_the_results": {"cautions": ["In this cell, the program found no broadening at which the conductivity is level at 300 K.", "The ten checked alloys that were calculated at over 200 µΩ cm came out at 0.5 to 1.4 of their measured values, and mostly too low."]}}, "density_of_states": {"method": "Our sums over the same levels, in r²SCAN without spin, by our plane-wave PAW DFT code, each broadened by exp(−x²/s²) with s = 0.15 eV, and counting both spins.", "known_error": "It wasn't checked against measurements. A measured Sommerfeld coefficient is larger than the bare one, by the electrons' coupling to vibrations and spins.", "at_the_fermi_level_per_ev_and_atom": 0.41}, "run_times": ["r²SCAN ground state and Kubo–Greenwood sums in our DFT code (100 atoms): 190 s on 16 vCPUs (AMD EPYC)."]}